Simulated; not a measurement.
{"formula": "Fe2CrGe", "space_group": "F-43m", "property": "optical response and colour of a metal", "method": {"name": "r²SCAN", "program": "dft", "known_error": "In our tests on 21 metals, its reflectance near 633 nm missed the measured one by 4 percentage points in the median, but by 19 to 28 in copper, TiN and AuAl₂, and in an earlier test by 38 in VN."}, "notes": ["The spectrum is that of independent particles, without local fields or spin–orbit coupling. The free electrons' damping isn't calculated, but taken as 0.1 eV. The transitions between bands are smeared by 0.1 eV, and their lifetimes, which would smooth peaks and dips, are left out.", "A reflectance is a flat surface's at normal incidence, and the colour is that of its mirror reflection in daylight. They and ε are means over polarisations. The film is free-standing and has that mean ε, and the sunlight is AM1.5G. The sphere is far smaller than the wavelength, and a value for a range is a mean over photon energy. The dip is the lowest clear local minimum from 390 to 750 nm, and its place is only rough.", "These are the figures of the magnetic order that is given, and can change much with that order. The plasma energy and colour can be far off if the moments are false.", "The lowest plasmon is taken as the first energy at which ε₁ rises through zero with an ε₂ under 2, or under 5 if that zero is sharp. The strongest peak of energy loss can lie far higher. Over 8 eV ε₁ often grazes zero, so the plasmon can be many eV wide, and another zero could have counted. Its energy hasn't been tested against measurement.", "The remaining notes are on the crystal's structure and ground state.", "r²SCAN puts the magnetic metals Cr, Fe and Co too low in energy beside many of their compounds, so one that has been made can seem unstable, most of all where that element is among its competing phases.", "r²SCAN can give a metal moments that are too large, or that the real one lacks, and can choose the wrong order."], "structure": {"cell": {"a": 5.85}, "sites": [["Fe", "4a", 0, 0, 0], ["Fe", "4c", 0.25, 0.25, 0.25], ["Cr", "4b", 0.5, 0.5, 0.5], ["Ge", "4d", 0.75, 0.75, 0.75]], "relaxed_in": "r²SCAN", "starting_structure": "a calculated one from the Open Quantum Materials Database"}, "values": {"unscreened_plasma_energy_of_free_electrons_eV": 2.38, "lowest_plasmon_eV": 18.72, "interband_onset_eV": null, "reflectance_percent": {"450 nm": 46, "550 nm": 49, "633 nm": 55, "650 nm": 57}, "permittivity_at_633_nm": {"ε1": 1.2, "ε2": 23}, "dip_in_reflectance": {"wavelength_nm": 480, "reflectance_percent": 44}, "interband_ε2": {"0.5 eV": 23, "0.75 eV": 23, "1 eV": 26, "1.25 eV": 32, "1.5 eV": 34, "2 eV": 22, "3 eV": 20, "5 eV": 8.8}, "colour_CIELAB": {"L*": 76, "a*": 5, "b*": 3, "C*": 5}, "sunlight_absorbed_by_an_opaque_piece_percent": 47, "daylight_through_a_10_nm_film_percent": 24, "absorption_of_a_small_sphere_in_water_um2_per_um3": {"400 to 700 nm": 12, "700 to 1350 nm": 3.2}, "mean_interband_ε2_from_800_to_2500_nm": 27}, "ground_state": {"method": "r²SCAN", "program": "dft", "energy_above_hull_meV_per_atom": 69, "magnetic_order": "ferrimagnetic"}, "notes_on_the_results": {"notes": ["The mean ε₁ first rises through zero at 0.35 eV, but with an ε₂ of 39 that is too damped to count as a plasmon. The lowest zero that is sharp, or has little loss, is the plasmon at 18.72 eV.", "Up to 8 eV, the mean ε₂ of the transitions between bands has local peaks of 37 at 1.4 eV, 23 at 2.9 eV, 17 at 3.6 eV and 11 at 6.4 eV. It is already over 1 at 0.3 eV, the lowest energy that is looked at, so no onset is given. A clear window, in which it stays under 1 just above the plasmon, is looked for only where the plasmon lies under 5 eV.", "Between 0.5 and 5 eV, a small sphere of it in water absorbs with its most prominent peak at 3.20 eV, where its cross-section for each volume is 25 μm² per μm³ and ε is 0.29 + 12i. By 5 eV that cross-section has risen further, to 52. The sphere's plasmon needs ε₁ near −3.5 and a small ε₂."]}, "run_times": {"this_property": ["r²SCAN single point with independent-particle optics (4 atoms, 16×16×16 k-mesh, 64 bands, k·p interpolation between the k-points, spin-polarised): 86 s on 4 vCPUs (AMD EPYC)."]}}